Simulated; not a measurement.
{"formula": "TiNi4Rh", "space_group": "P6/mmm", "property": "magnetic ground state among collinear orders", "method": {"name": "r²SCAN", "program": "dft", "known_error": "On metals of V to Ni other than oxides and halides in our tests, it told rightly whether a magnet has a net moment or is an antiferromagnet in 82 of 96, made strong magnets' net moments 14% too large on average, and gave moments to 13 of 22 that have no magnetic order. Its competing phases and elements may have used any of our builds. Put on one zero, their energies agreed within 0.13 meV per atom in nine of ten, but about one magnetic run in fifty ended in another state."}, "notes": ["The moments are spins alone, and a site's is that within a sphere whose radius is about 0.4 of its atom's shortest bond.", "Moments that are too large can reverse the polarisation's sign, as they do in iron.", "In our tests r²SCAN made most magnetic metals' net moments too large, a few by over half. A weak moment can be several times too large, and even a large one may not be real."], "caution": "Some of these results are doubtful; see the notes after them.", "values": {"magnetic_order": "ferromagnetic", "kind_of_order_is_decided_in_this_method": true, "net_moment_μB_per_formula_unit": 1.43, "magnetisation_T": 0.24, "site_moments_μB": {"Ti": -0.22, "Ni": 0.46, "Rh": 0.18}, "spin_polarisation_at_fermi_level_percent": -80, "list_of_orders": [{"order": "parallel spins", "energy_meV_per_magnetic_atom": 0}, {"order": "spins opposed in none of the Ni–Ni pairs at 2.45 Å and all at 2.53 Å (no moment on Ti)", "energy_meV_per_magnetic_atom": 9.8}, {"order": "spins opposed in all of the Ni–Ni pairs at 2.45 Å and none at 2.53 Å (no moment on Ti and no moment on Rh)", "energy_meV_per_magnetic_atom": 10.9}]}, "structure": {"cell": {"a": 4.047, "c": 4.985}, "sites": [["Ti", "1a", 0, 0, 0], ["Ni", "4h", "1/3", "2/3", 0.2541], ["Rh", "1b", 0, 0, 0.5]], "relaxed_in": "r²SCAN", "starting_structure": "a calculated one from the Alexandria database"}, "ground_state": {"method": "r²SCAN", "program": "dft", "energy_above_hull_meV_per_atom": 84}, "notes_on_the_results": {"notes": ["By their coarse meshes of k-points, the list's energies can be several meV off.", "The polarisation is averaged over about 0.1 eV, and is negative since it favours the minority spin.", "DFT often gives a metal weak moments that the real one lacks, so this one's may not be real.", "This is the lowest state found from 14 collinear starts. The list's distances and energies, per Ni, are from rougher runs with fewer k-points, on the structure relaxed from parallel spins. With the two compared states relaxed and with the full k-points, the best other state lies 8.7 meV per Ni higher. The list leaves out further states, from +13.0 up."]}}